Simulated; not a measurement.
{"formula": "Fr2NaVF6", "space_group": "C2/m", "property": "orbital make-up of the electronic states", "method": {"name": "r²SCAN+U (U = 1 eV on V), with Löwdin's projections of the states", "program": "our DFT code", "known_error": "In our tests on eleven compounds of Cr to Ni, VASP's U, which acts on other orbitals than our DFT code's, gave the d states 1 to 9 points more of the valence edge, in one made the lowest empty state another band's, and moved the d states' centre up by up to 0.4 eV and the anion's p down by up to 0.6 in the five where those were compared, while another choice of orbitals often changes a share by 10 to 60% of itself."}, "notes": ["Our DFT code projects the states on free atoms' orbitals, made orthogonal by Löwdin's method, and our own script averages over energy, so counts and shares are approximate.", "A shell's centre is the mean energy of the middle 80% of its filled states, over all its element's atoms, and its marks are the means around their 10% and 90% points. Its count includes its share of the bonds, so a formally empty shell has one too.", "What a shell has below the lowest energy that is counted, as in the 2s bands of N, O and F, is left out, so its count can be short.", "Energies are from the valence-band top, and states are counted down to −12 eV. A shell may have gaps between its marks, so its centre is a mean and needn't be a level. Weight in a distant band can pull a mark far out, and the centre too.", "The U lowers the filled states of the shell that it acts on and raises the empty ones, so these figures depend on its size.", "The shares of the highest filled and the lowest empty state are means over any states that are degenerate with them. Those within 0.3 eV can differ, since a flatter band nearby can outweigh that state.", "The rest of the states lies in shells that aren't named, such as most elements' outer s, or in no orbital, as between the atoms. Most metals' empty p shells aren't projected on, so their neighbours' counts and shares take in part of that weight.", "The values leave out spin–orbit coupling.", "The remaining notes are on the crystal's structure and ground state.", "Nearly all the compounds of Fr from which the hull is built are copies of like elements' compounds, so a missing competing phase is likelier than usual.", "In our tests on five chlorides and bromides, the gap in r²SCAN with a U was up to 1.5 eV too narrow. We have tested no fluoride, whose gap may be several eV too narrow.", "r²SCAN+U can choose the wrong magnetic order, or give one to a crystal that really has none.", "With a U, an order of the d orbitals can distort a crystal far more than it really does."], "caution": "The crystal's structure or ground state is in some doubt; see the notes after the results.", "structure": {"cell": {"a": 11.055, "b": 6.356, "c": 10.873, "beta": 109.95}, "sites": [["Fr", "4i", 0.127, 0, 0.3831], ["Fr", "4i", 0.2836, 0, 0.8469], ["Na", "4i", 0.4031, 0, 0.2093], ["V", "2a", 0, 0, 0], ["V", "2d", 0, 0.5, 0.5], ["F", "4i", 0.1831, 0, 0.109], ["F", "4i", 0.3984, 0, 0.6168], ["F", "8j", 0.0379, 0.2206, 0.8921], ["F", "8j", 0.1087, 0.2897, 0.6157]], "relaxed_in": "r²SCAN+U (U = 1 eV on V)", "starting_structure": "a guess, made by putting other elements into another crystal's structure, with its cell estimated from like compounds, by learned potentials and a fit to DFT's volumes"}, "values": {"filled_shells": {"V 3d": {"electrons_per_atom": 2.9, "centre_eV": -2.34, "lower_mark_eV": -5.7, "upper_mark_eV": 0.0}, "F 2p": {"electrons_per_atom": 5.7, "centre_eV": -4.41, "lower_mark_eV": -5.8, "upper_mark_eV": -3.5}}, "shares_within_0.3_eV_of_the_valence_band_top_percent": {"V 3d": 79, "F 2p": 19, "the rest": 2}, "shares_within_0.3_eV_of_the_conduction_band_bottom_percent": {"V 3d": 88, "F 2p": 11, "the rest": 2}, "shares_of_the_highest_filled_state_percent": {"V 3d": 79, "F 2p": 19, "the rest": 2}, "shares_of_the_lowest_empty_state_percent": {"V 3d": 88, "F 2p": 11, "the rest": 2}, "other_spins_edge_below_the_valence_band_top_eV": 3.33, "other_spins_edge_above_the_conduction_band_bottom_eV": 1.25, "top_and_bottom_have_opposite_spins": false}, "ground_state": {"method": "r²SCAN+U", "program": "our DFT code", "energy_above_hull_meV_per_atom": 0, "magnetic_order": "ferromagnetic", "kind_of_order_is_decided_in_this_method": false}, "notes_on_the_results": {"notes": ["The remaining notes are on the crystal's structure and ground state.", "The crystal's structure is within 0.1 Å of space group R-3m.", "The crystal's relaxation began in space group R-3m with 20 atoms in the primitive cell, and didn't keep that symmetry.", "The magnetic order is undecided, since the lowest states are too close to rank with confidence.", "The electrons with a U may settle in several states, and this is the lowest that a search found in this cell."]}, "run_times": {"this_property": ["Our DFT code, r²SCAN+U single point with density of states (20 atoms, 5×5×5 k-mesh, 10×10×10 k-mesh for the density of states, spin-polarised): 17 min on 16 vCPUs (Intel Xeon)."]}}